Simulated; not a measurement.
{"formula": "TaMnRu2", "space_group": "P4/mmm", "property": "altermagnetism and spin splitting", "method": {"name": "r²SCAN", "program": "dft", "known_error": "Its classing of a given order agreed with a second analysis for all 137 antiferromagnets in our tests, so it is as sure as the calculated order and structure."}, "notes": ["In the calculated order, spins are opposed in half of the Mn–Mn pairs at 3.13 Å and in half at 4.43 Å. The real crystal's pattern can be another.", "The values leave out spin–orbit coupling.", "The remaining notes are on the crystal's structure and ground state.", "A non-collinear magnetic order, of which none was calculated, may be lower.", "r²SCAN can give a metal moments that are too large, or that the real one lacks, and can choose the wrong order."], "values": {"is_altermagnet": false, "largest_spin_moment_within_a_sphere_μB": 3.89}, "structure": {"cell": {"a": 3.129, "c": 6.062}, "sites": [["Ta", "1a", 0, 0, 0], ["Mn", "1b", 0, 0, 0.5], ["Ru", "2h", 0.5, 0.5, 0.251]], "relaxed_in": "r²SCAN", "starting_structure": "a calculated one from the Open Quantum Materials Database"}, "ground_state": {"method": "r²SCAN", "program": "dft", "energy_above_hull_meV_per_atom": 15, "magnetic_order": "antiferromagnetic"}, "notes_on_the_results": {"notes": ["It isn't an altermagnet, since a translation takes one spin's atoms to the other's, which makes the two spins' bands the same at every k-point. None of the orders that were searched is one.", "The remaining notes are on the crystal's structure and ground state.", "The crystal lies 15 meV per atom above another structure of this formula, one from the Materials Project in space group Fm-3m."]}}